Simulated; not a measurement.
{"formula": "BaCuCrSe3", "space_group": "P2_1/m", "property": "magnetic ground state among collinear orders", "method": {"name": "r²SCAN", "program": "dft", "known_error": "On insulators without a U in our tests, it told rightly whether a magnet has a net moment or is an antiferromagnet in 124 of 135, missed measured ordered moments by 0.4 μB on average, and gave an order to 9 of 22 that really have none. Its competing phases and elements may have used one too. Put on one zero, their energies agreed within 0.13 meV per atom in nine of ten, but about one magnetic run in fifty ended in another state."}, "notes": ["The moments are spins alone, and a site's is that within a sphere whose radius is about 0.4 of its atom's shortest bond.", "A label such as Se1 counts that element's sites, in the structure's order."], "caution": "Some of these results are doubtful; see the notes after them.", "structure": {"cell": {"a": 8.128, "b": 3.98, "c": 9.095, "beta": 107.73}, "sites": [["Ba", "2e", 0.2109, 0.25, 0.2603], ["Cu", "2e", 0.0742, 0.25, 0.5864], ["Cr", "2e", 0.6707, 0.25, 0.149], ["Se", "2e", 0.1244, 0.25, 0.866], ["Se", "2e", 0.5369, 0.25, 0.858], ["Se", "2e", 0.7575, 0.25, 0.4471]], "relaxed_in": "r²SCAN", "starting_structure": "a calculated one from the Alexandria database"}, "values": {"magnetic_order": "antiferromagnetic", "kind_of_order_is_decided_in_this_method": true, "net_moment_μB_per_formula_unit": 0.0, "site_moments_μB": {"Cr": [2.96, -2.96], "Se1": [0.05, -0.05], "Se2": [0.12, -0.12]}, "list_of_orders": [{"order": "the ground state's order (spins opposed in none of the Cr–Cr pairs at 3.80 Å, all at 6.98 Å and all at 7.25 Å)", "energy_meV_per_magnetic_atom": -2.2}, {"order": "spins opposed in none of the Cr–Cr pairs at 3.80 Å, none at 6.98 Å and all at 7.25 Å", "energy_meV_per_magnetic_atom": -2.0}, {"order": "parallel spins", "energy_meV_per_magnetic_atom": 0}, {"order": "spins opposed in none of the Cr–Cr pairs at 3.80 Å, all at 6.98 Å and none at 7.25 Å", "energy_meV_per_magnetic_atom": 0.7}, {"order": "spins opposed in all of the Cr–Cr pairs at 3.80 Å, all at 6.98 Å and all at 7.25 Å", "energy_meV_per_magnetic_atom": 23}]}, "ground_state": {"method": "r²SCAN", "program": "dft", "energy_above_hull_meV_per_atom": 17}, "notes_on_the_results": {"notes": ["By their coarse meshes of k-points, the list's energies can be several meV off.", "Spins are parallel out to 6.79 Å, and opposed in all of the Cr–Cr pairs at 6.98 Å and in all at 7.25 Å. The spins form (100) layers 2.6 to 5.1 Å apart, two up and two down.", "This is the lowest state found from 11 collinear starts. The list's distances and energies, per Cr, are from rougher runs with fewer k-points, on the structure relaxed from parallel spins. With the full k-points, and relaxed only where that promised a gain, this state lies 2.2 meV per Cr below parallel spins. Relaxing this order promised next to no gain, so its structure is the one to which the parallel start relaxed. The list leaves out further states, from +10.5 up.", "Without a U, the gap in r²SCAN of a compound with moments on an open d shell can be several times too narrow."]}}